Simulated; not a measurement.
{"series": "Ions by the loss of OH from Ir(OH)X, in the gas", "what_changes": "the ligand X", "about": "These values are gathered from the members' own records, and the series may have further members that aren't given here. A pair of members is compared in the methods that have both. The methods disagree on it if two put it in opposite orders, each by more than any stated margin, and it's otherwise too close to tell if one is within that margin. Signs are counted likewise. A percentage is null where the mean size is within the margin. Agreement between methods doesn't show that they're right.", "quantities": [{"quantity": "the threshold at 0 K of dissociative attachment, with the electron on what is lost, in eV", "methods_and_checks": ["A threshold is the least energy that an electron has to bring for the parts at rest, with no barrier or resonance calculated, and a negative one means that the step gives out energy. Single points in PySCF, in a triple-zeta basis with diffuse functions (quadruple zeta for CCSD(T)), on ωB97X-D3(BJ) structures, with a shared spin–orbit shift and, unless the value is vertical, zero-point energy. A member may never have been made. Each ion has the lowest form that any start reached. Other isomers weren't searched for, and may lie lower. Thresholds of attachment aren't checked against measurements."], "members": [{"member": "e⁻ + IrCl(OH) → IrCl + OH⁻ (X = Cl)", "ωB97M-V": 2.07, "PBE0-D3(BJ)": 2.22, "r²SCAN-D4": 2.37, "B2GP-PLYP-D3(BJ)": 2.06, "CCSD(T)": 2.09}, {"member": "e⁻ + Ir(OH)2 → Ir(OH) + OH⁻ (X = OH, hydroxo)", "note": "The quartet of Ir(OH)2 lies too close to its doublet to be sure of its spin. In ωB97M-V, Ir(OH)2 is a mixture of spins (⟨S²⟩ is 0.94, against 0.75 for a pure doublet), and no energy is corrected for that.", "ωB97M-V": 2.21, "PBE0-D3(BJ)": 2.36, "r²SCAN-D4": 2.51, "B2GP-PLYP-D3(BJ)": 2.17, "CCSD(T)": 2.23}], "agreement": {"margin": 0.05, "all methods": {"on_each_member's_sign": {"agree": 2, "disagree": 0}, "on_each_pair's_order": {"agree": 1, "disagree": 0}}, "PBE0-D3(BJ) against ωB97M-V": {"on_each_member's_sign": {"agree": 2, "disagree": 0}, "on_each_pair's_order": {"agree": 1, "disagree": 0}, "mean_difference": 0.15, "mean_absolute_difference_as_percent_of_the_mean_size": 7.0, "mean_absolute_difference_in_changes_between_members_as_percent_of_their_mean_size": 0.0}, "r²SCAN-D4 against ωB97M-V": {"on_each_member's_sign": {"agree": 2, "disagree": 0}, "on_each_pair's_order": {"agree": 1, "disagree": 0}, "mean_difference": 0.3, "mean_absolute_difference_as_percent_of_the_mean_size": 14.0, "mean_absolute_difference_in_changes_between_members_as_percent_of_their_mean_size": 0.0}, "B2GP-PLYP-D3(BJ) against ωB97M-V": {"on_each_member's_sign": {"agree": 2, "disagree": 0}, "on_each_pair's_order": {"agree": 1, "disagree": 0}, "mean_difference": -0.025, "mean_absolute_difference_as_percent_of_the_mean_size": 1.2, "mean_absolute_difference_in_changes_between_members_as_percent_of_their_mean_size": 21.4}, "CCSD(T) against ωB97M-V": {"on_each_member's_sign": {"agree": 2, "disagree": 0}, "on_each_pair's_order": {"agree": 1, "disagree": 0}, "mean_difference": 0.02, "mean_absolute_difference_as_percent_of_the_mean_size": 0.9, "mean_absolute_difference_in_changes_between_members_as_percent_of_their_mean_size": 0.0}}}, {"quantity": "the threshold at 0 K of dissociative ionisation, in eV", "methods_and_checks": ["A threshold is the least energy that an electron has to bring for the parts at rest, with no barrier or resonance calculated, and a negative one means that the step gives out energy. Single points in PySCF, in a triple-zeta basis with diffuse functions (quadruple zeta for CCSD(T)), on ωB97X-D3(BJ) structures, with a shared spin–orbit shift and, unless the value is vertical, zero-point energy. A member may never have been made. Each ion has the lowest form that any start reached. Other isomers weren't searched for, and may lie lower. The check that follows covers only the members that are marked as within it. On 16 measured thresholds of dissociative ionisation (of halomethanes, three hydrides and three carbonyls), ωB97M-V is off by a mean of 0.25 eV (2.1%), which passes the limit of 3% that was set beforehand, as do its trends."], "members": [{"member": "e⁻ + IrCl(OH) → IrCl⁺ + OH + 2 e⁻ (X = Cl)", "ωB97M-V": 12.8, "PBE0-D3(BJ)": 12.77, "r²SCAN-D4": 13.03, "B2GP-PLYP-D3(BJ)": 12.89, "CCSD(T)": 12.89}, {"member": "e⁻ + Ir(OH)2 → Ir(OH)⁺ + OH + 2 e⁻ (X = OH, hydroxo)", "note": "The quartet of Ir(OH)2 lies too close to its doublet to be sure of its spin. In ωB97M-V, Ir(OH)2 is a mixture of spins (⟨S²⟩ is 0.94, against 0.75 for a pure doublet), and no energy is corrected for that.", "ωB97M-V": 12.62, "PBE0-D3(BJ)": 12.58, "r²SCAN-D4": 12.85, "B2GP-PLYP-D3(BJ)": 12.64, "CCSD(T)": 12.77}], "agreement": {"margin": 0.05, "all methods": {"on_each_member's_sign": {"agree": 2, "disagree": 0}, "on_each_pair's_order": {"agree": 1, "disagree": 0}}, "PBE0-D3(BJ) against ωB97M-V": {"on_each_member's_sign": {"agree": 2, "disagree": 0}, "on_each_pair's_order": {"agree": 1, "disagree": 0}, "mean_difference": -0.035, "mean_absolute_difference_as_percent_of_the_mean_size": 0.3, "mean_absolute_difference_in_changes_between_members_as_percent_of_their_mean_size": 5.6}, "r²SCAN-D4 against ωB97M-V": {"on_each_member's_sign": {"agree": 2, "disagree": 0}, "on_each_pair's_order": {"agree": 1, "disagree": 0}, "mean_difference": 0.23, "mean_absolute_difference_as_percent_of_the_mean_size": 1.8, "mean_absolute_difference_in_changes_between_members_as_percent_of_their_mean_size": 0.0}, "B2GP-PLYP-D3(BJ) against ωB97M-V": {"on_each_member's_sign": {"agree": 2, "disagree": 0}, "on_each_pair's_order": {"agree": 1, "disagree": 0}, "mean_difference": 0.055, "mean_absolute_difference_as_percent_of_the_mean_size": 0.4, "mean_absolute_difference_in_changes_between_members_as_percent_of_their_mean_size": 38.9}, "CCSD(T) against ωB97M-V": {"on_each_member's_sign": {"agree": 2, "disagree": 0}, "on_each_pair's_order": {"agree": 1, "disagree": 0}, "mean_difference": 0.12, "mean_absolute_difference_as_percent_of_the_mean_size": 0.9, "mean_absolute_difference_in_changes_between_members_as_percent_of_their_mean_size": 33.3}}}, {"quantity": "the threshold at 0 K of dissociative attachment, with the electron on what remains, in eV", "methods_and_checks": ["A threshold is the least energy that an electron has to bring for the parts at rest, with no barrier or resonance calculated, and a negative one means that the step gives out energy. Single points in PySCF, in a triple-zeta basis with diffuse functions (quadruple zeta for CCSD(T)), on ωB97X-D3(BJ) structures, with a shared spin–orbit shift and, unless the value is vertical, zero-point energy. A member may never have been made. Each ion has the lowest form that any start reached. Other isomers weren't searched for, and may lie lower. Thresholds of attachment aren't checked against measurements."], "members": [{"member": "e⁻ + IrCl(OH) → IrCl⁻ + OH (X = Cl)", "note": "The doublet of IrCl⁻ lies too close to its quartet to be sure of its spin.", "ωB97M-V": 2.02, "PBE0-D3(BJ)": 1.96, "r²SCAN-D4": 2.04, "B2GP-PLYP-D3(BJ)": 1.93, "CCSD(T)": 1.87}, {"member": "e⁻ + Ir(OH)2 → Ir(OH)⁻ + OH (X = OH, hydroxo)", "note": "The quartet of Ir(OH)2 lies too close to its doublet to be sure of its spin. In ωB97M-V, Ir(OH)2 is a mixture of spins (⟨S²⟩ is 0.94, against 0.75 for a pure doublet), and no energy is corrected for that. Its own record has more doubts.", "ωB97M-V": 2.75, "PBE0-D3(BJ)": 2.7, "r²SCAN-D4": 2.81, "B2GP-PLYP-D3(BJ)": 2.67, "CCSD(T)": 2.63}], "agreement": {"margin": 0.05, "all methods": {"on_each_member's_sign": {"agree": 2, "disagree": 0}, "on_each_pair's_order": {"agree": 1, "disagree": 0}}, "PBE0-D3(BJ) against ωB97M-V": {"on_each_member's_sign": {"agree": 2, "disagree": 0}, "on_each_pair's_order": {"agree": 1, "disagree": 0}, "mean_difference": -0.055, "mean_absolute_difference_as_percent_of_the_mean_size": 2.3, "mean_absolute_difference_in_changes_between_members_as_percent_of_their_mean_size": 1.4}, "r²SCAN-D4 against ωB97M-V": {"on_each_member's_sign": {"agree": 2, "disagree": 0}, "on_each_pair's_order": {"agree": 1, "disagree": 0}, "mean_difference": 0.04, "mean_absolute_difference_as_percent_of_the_mean_size": 1.7, "mean_absolute_difference_in_changes_between_members_as_percent_of_their_mean_size": 5.5}, "B2GP-PLYP-D3(BJ) against ωB97M-V": {"on_each_member's_sign": {"agree": 2, "disagree": 0}, "on_each_pair's_order": {"agree": 1, "disagree": 0}, "mean_difference": -0.085, "mean_absolute_difference_as_percent_of_the_mean_size": 3.6, "mean_absolute_difference_in_changes_between_members_as_percent_of_their_mean_size": 1.4}, "CCSD(T) against ωB97M-V": {"on_each_member's_sign": {"agree": 2, "disagree": 0}, "on_each_pair's_order": {"agree": 1, "disagree": 0}, "mean_difference": -0.135, "mean_absolute_difference_as_percent_of_the_mean_size": 5.7, "mean_absolute_difference_in_changes_between_members_as_percent_of_their_mean_size": 4.1}}}]}